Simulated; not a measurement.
{"property": "energy of a planar fault", "host": "Cd", "host_structure": "hcp", "fault": "extrinsic stacking fault on (0 0 0 1)", "series": ["The extrinsic stacking fault on (0 0 0 1) in hcp crystals", "Planar faults in hcp Cd"], "definition": "The energy is the excess over the perfect crystal, for each unit of the fault's area.", "method": "r²SCAN, with plane waves and PAW, in a periodic cell of 9 atoms with no vacuum, and one fault in its 26 Å. The stacking defines the structure, so none was searched for. The atoms and the cell relaxed along the normal, keeping the threefold symmetry. The plane waves faded out smoothly about a cutoff of 390 eV, with Gaussian smearing of 0.2 eV, and energies are taken to zero width. The k-mesh was 37×37×5, shifted off Γ. The DFT code's search for lower electronic states ran on each final structure, and included magnetic ones. PBEsol, RPBE and LDA repeated it as single points on r²SCAN's structures, at 300, 300 and 300 eV. The structures were scaled by 0.988 for PBEsol, 1.035 for RPBE and 0.973 for LDA, which brings the pure host to that functional's own volume. There is no spin–orbit coupling, and no vibration or temperature. Neighbours are listed out to 3.61 Å, or to 1.22 times the nearest one's distance if that is more.", "known_errors": "Against measured intrinsic faults in eight fcc metals, three of them from compilations, the median error was 7% (11 mJ/m²) in r²SCAN, 9% in PBEsol and 21% in RPBE. Other stackings weren't checked, nor any hcp metal but Co. Cells half as long again moved 14 faults' energies by 1.2 mJ/m² (0.5%) on average, and at most by 9 (2.5%). A metal's expansion is an estimate, corrected by its leftover stress and a guessed stiffness, and can differ by 0.05 Å from its relaxed structure's.", "fault_energy_mJ_per_m2": {"r2SCAN": 92.4, "PBEsol": 104, "RPBE": 32.9, "LDA": 112}, "agreement": "The methods agree on the sign. They span 79.1, or 93% of their mean size.", "at_the_fault_r2SCAN": {"energy_for_each_cell_of_the_plane_meV": 43.8, "area_of_that_cell_ang2": 7.6, "expansion_along_the_normal_ang": 0.12, "before_relaxing_mJ_per_m2": 96.5, "layers_by_cubic_or_hexagonal_stacking": "hhhccchhh", "nearest_inequivalent_atoms": [{"element": "Cd", "height_ang": -2.96, "stacking": "cubic", "neighbours_ang": "6 Cd at 2.962, 3 Cd at 3.391, 3 Cd at 3.415", "bader_charge_e": 0.0}, {"element": "Cd", "height_ang": 0.0, "stacking": "cubic", "neighbours_ang": "6 Cd at 2.962, 6 Cd at 3.415", "bader_charge_e": 0.0}]}, "perfect_crystal_r2SCAN": {"space_group": "P6_3/mmc (194)", "unstrained_cell_to_which_the_indices_refer": {"a_ang": 2.962, "b_ang": 2.962, "c_ang": 5.816, "alpha": 90.0, "beta": 90.0, "gamma": 120.0}, "bulk_modulus_at_fixed_shape_and_sites_GPa": 57, "atoms": [{"element": "Cd", "neighbours_ang": "6 Cd at 2.962, 6 Cd at 3.373", "bader_charge_e": 0.0}]}, "structure_r2SCAN": {"space_group": "P-3m1 (164)", "cell_ang": [[2.962, 0.0, 0.0], [1.481, 2.565, 0.0], [0.0, 0.0, 26.296]], "atoms_ang": ["Cd 0.000 0.000 -0.063", "Cd 1.481 0.855 2.844", "Cd 0.000 0.000 5.747", "Cd 1.481 0.855 8.675", "Cd 2.962 1.710 11.632", "Cd 0.000 0.000 14.588", "Cd 1.481 0.855 17.516", "Cd 0.000 0.000 20.419", "Cd 1.481 0.855 23.326"]}, "run_times": ["r²SCAN relaxation of the perfect crystal, in the DFT code (2 atoms): 18 s on 8 vCPUs (AMD EPYC).", "r²SCAN relaxation of a fault, with single points of it and of the perfect crystal, in the DFT code (9 atoms): 273 s on 16 vCPUs (AMD EPYC 9755).", "PBEsol search for the perfect crystal's volume, in the DFT code (2 atoms): 16 s on 8 vCPUs (Intel Xeon).", "PBEsol single points on r²SCAN's structures, in the DFT code (9 atoms): 81 s on 16 vCPUs (AMD EPYC 9755).", "RPBE search for the perfect crystal's volume, in the DFT code (2 atoms): 25 s on 8 vCPUs (Intel Xeon).", "RPBE single points on r²SCAN's structures, in the DFT code (9 atoms): 61 s on 16 vCPUs (AMD EPYC 9755).", "LDA search for the perfect crystal's volume, in the DFT code (2 atoms): 17 s on 8 vCPUs (Intel Xeon).", "LDA single points on r²SCAN's structures, in the DFT code (9 atoms): 58 s on 16 vCPUs (AMD EPYC 9755)."]}